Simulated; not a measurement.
{"formula": "AgGaSiS4", "space_group": "I-4", "property": "relaxed structure and formation energy", "method": {"name": "r²SCAN", "program": "dft", "known_error": "On compounds other than oxides and halides in our tests, it missed measured formation enthalpies by 0.06 eV per atom and volumes by 1.6% on average. Its competing phases and elements may have used any of our builds. Put on one zero, their energies agreed within 0.13 meV per atom in nine of ten, but about one magnetic run in fifty ended in another state."}, "notes": ["A learned potential took the relaxation's first steps, and DFT finished it. No distortion of lower symmetry was looked for, except any that an order of spins or orbitals brings, so the crystal may be unstable against one.", "The hull is built from a list of measured and predicted phases of these elements, in the same method. Most of those were relaxed by a learned potential and then loosely by DFT, which in a few left the potential's cell as it was.", "In our tests the cohesive energies of 22 transition metals missed by 0.4 eV per atom on average, and a compound carries its elements' errors in proportion.", "Our list of phases has no other structure of this formula, so none was compared.", "r²SCAN puts Cu's and Ag's filled d levels too high, so such a compound's gap is typically 0.6 to 1.1 eV too narrow, and can close."], "values": {"formation_energy_eV_per_atom": -0.687, "energy_above_hull_meV_per_atom": 0, "cohesive_energy_eV_per_atom": 3.86, "band_gap_eV": 2.83, "gap_is_direct": false, "least_direct_gap_eV": 3.19, "density_g_per_cm3": 3.58, "volume_Å3_per_atom": 22.14, "magnetic_order": "none", "dimensions_of_bonding": 3, "is_polar": false, "nearest_neighbours_Å": {"Si–S": 2.13, "Ga–S": 2.29, "Ag–S": 2.55}, "neighbours": {"Ag": "4 S at 2.55 Å [AgS₄ tetrahedron, angles 105 to 118°]", "Ga": "4 S at 2.29 Å [GaS₄ tetrahedron]", "Si": "4 S at 2.13 Å [SiS₄ tetrahedron, angles 104 to 121°]", "S": "1 Si at 2.13 Å, 1 Ga at 2.29 Å and 1 Ag at 2.55 Å"}, "shortest_distances_of_other_pairs_Å": {"Ag–Si": 3.71, "Ga–Si": 3.71}, "lowest_mixture_of_other_formulas": [{"formula": "AgGaS2", "space_group": "I-42d", "share_of_atoms": 0.571, "formation_energy_eV_per_atom": -0.634, "structure_is_from": "the Materials Project"}, {"formula": "SiS2", "space_group": "Ibam", "share_of_atoms": 0.429, "formation_energy_eV_per_atom": -0.759, "structure_is_from": "the Materials Project"}], "energy_above_that_mixture_meV_per_atom": 0}, "structure": {"cell": {"a": 5.735, "c": 9.425}, "sites": [["Ag", "2a", 0, 0, 0], ["Ga", "2b", 0, 0, 0.5], ["Si", "2c", 0, 0.5, 0.25], ["S", "8g", 0.2093, 0.253, 0.3617]], "relaxed_in": "r²SCAN", "before_relaxation": {"source": "a calculated one from the Alexandria database", "space_group": "I-4", "cell": {"a": 5.762, "c": 9.574}, "sites": [["Ag", "2a", 0, 0, 0], ["Ga", "2b", 0, 0, 0.5], ["Si", "2c", 0, 0.5, 0.25], ["S", "8g", 0.2102, 0.2536, 0.3612]]}}, "notes_on_the_results": {"notes": ["Through its 4 S, Ag shares corners with 4 Ga and 4 Si. Through its 4 S, Ga shares corners with 4 Ag and 4 Si. Through its 4 S, Si shares corners with 4 Ag and 4 Ga.", "The formation energy is relative to fcc Ag, α-Ga, diamond Si and orthorhombic S₈.", "The relaxed crystal is itself among the listed phases, one from Alexandria.", "No moments survive from a start with parallel spins.", "The band gap is indirect, from a point near k = (0.17, 0.31, 1) to Γ. The least direct gap lies at the zone-boundary point k = (0.5, 0.5, 0). Here k is in the reciprocal axes of the conventional cell."]}, "run_times": {"relaxation_and_ground_state": ["The learned potential PET-MAD, first guess at the structure, which DFT may not use (7 atoms): 14 s on 4 vCPUs (AMD EPYC).", "r²SCAN single point, 2 runs (7 atoms): 9 s (4×4×4 k-mesh, spin-polarised) and 13 s (245 k-points) on 4 vCPUs (AMD EPYC).", "r²SCAN relaxation (7 atoms, 4×4×4 k-mesh, 4 steps): 10 s on 4 vCPUs (AMD EPYC).", "r²SCAN single point with band energies, 3 runs (7 atoms, 4×4×4 k-mesh): from 10 s (bands at 15 k-points) to 15 s (bands at 58 k-points) on 4 vCPUs (AMD EPYC), summing to 39 s.", "Together these used 5.7 vCPU-minutes."]}}